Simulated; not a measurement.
{"formula": "Rh2SbAs", "space_group": "Pmc2_1", "property": "optical response and colour of a metal", "method": {"name": "r²SCAN", "program": "dft", "known_error": "In our tests on 21 metals, its reflectance near 633 nm missed the measured one by 4 percentage points in the median, but by 19 to 28 in copper, TiN and AuAl₂, and in an earlier test by 38 in VN."}, "notes": ["The spectrum is that of independent particles, without local fields or spin–orbit coupling. The free electrons' damping isn't calculated, but taken as 0.1 eV. The transitions between bands are smeared by 0.1 eV, and their lifetimes, which would smooth peaks and dips, are left out.", "A reflectance is a flat surface's at normal incidence, and the colour is that of its mirror reflection in daylight. They and ε are means over polarisations. The film is free-standing and has that mean ε, and the sunlight is AM1.5G. The sphere is far smaller than the wavelength, and a value for a range is a mean over photon energy.", "The lowest plasmon is taken as the first energy at which ε₁ rises through zero with an ε₂ under 2, or under 5 if that zero is sharp. The strongest peak of energy loss can lie far higher. Over 8 eV ε₁ often grazes zero, so the plasmon can be many eV wide, and another zero could have counted. Its energy hasn't been tested against measurement."], "values": {"unscreened_plasma_energy_of_free_electrons_eV": 2.88, "least_unscreened_plasma_energy_over_polarisations_eV": 2.28, "polarisation_of_plasmon_and_onset": "along a", "lowest_plasmon_eV": 19.6, "interband_onset_eV": null, "reflectance_percent": {"450 nm": 47, "550 nm": 52, "633 nm": 51, "650 nm": 51}, "permittivity_at_633_nm": {"ε1": 7.8, "ε2": 22}, "interband_ε2": {"0.5 eV": 45, "0.75 eV": 39, "1 eV": 25, "1.25 eV": 21, "1.5 eV": 20, "2 eV": 21, "3 eV": 14, "5 eV": 14}, "colour_CIELAB": {"L*": 77, "a*": -2, "b*": 4, "C*": 4}, "sunlight_absorbed_by_an_opaque_piece_percent": 48, "daylight_through_a_10_nm_film_percent": 22, "width_of_hyperbolic_range_eV": 0.0, "absorption_of_a_small_sphere_in_water_um2_per_um3": {"400 to 700 nm": 13, "700 to 1350 nm": 4.8}, "mean_interband_ε2_from_800_to_2500_nm": 29}, "structure": {"cell": {"a": 3.715, "b": 6.42, "c": 5.806}, "sites": [["Rh", "2a", 0, 0.0427, 0], ["Rh", "2b", 0.5, 0.4202, 0.015], ["Sb", "2a", 0, 0.3389, 0.689], ["As", "2b", 0.5, 0.1466, 0.2879]], "relaxed_in": "r²SCAN", "starting_structure": "a calculated one from the Open Quantum Materials Database"}, "ground_state": {"method": "r²SCAN", "program": "dft", "energy_above_hull_meV_per_atom": 42, "magnetic_order": "none"}, "notes_on_the_results": {"notes": ["The free electrons' plasma energy is 2.88 eV (3.2 along a, 2.3 along b and 3.1 along c). The plasmon is given for light polarised along a, where the crystal conducts best. That polarisation's ε₁ first rises through zero at 1.10 eV, but with an ε₂ of 29 that is too damped to count as a plasmon. The lowest zero that is sharp, or has little loss, is the plasmon at 19.60 eV.", "For light polarised along a, the ε₂ of the transitions between bands is already over 1 at 0.3 eV, the lowest energy that is looked at, so no onset is given. A clear window, in which it stays under 1 just above the plasmon, is looked for only where the plasmon lies under 5 eV.", "At 633 nm, depending on the polarisation, it reflects 54% along a, 54% along b and 46% along c, a contrast of 9 points by the unrounded values.", "The absorption of a small sphere of it in water has no strong, clear peak between 0.5 and 5 eV, but rises to 37 μm² per μm³ by 5 eV. The sphere's plasmon needs ε₁ near −3.5 and a small ε₂.", "From 0.3 eV, the lowest energy that is looked at, to 1.10 eV, ε₁ is negative for one polarisation and positive for another, and that is the widest of several such stretches. But to count as hyperbolic it has to be larger in size than ε₂ in both, and no such range is 0.05 eV wide. Within that stretch it comes nearest at 0.30 eV, where ε is −37 + 132i along a, 23 + 83i along b and −45 + 52i along c.", "The remaining notes are on the crystal's structure and ground state.", "Another structure of this formula, one from Alexandria in space group P2_1/c, lies 11 meV per atom below the crystal."]}, "run_times": {"this_property": ["r²SCAN single point with independent-particle optics (8 atoms, 432 k-points, 216-point k-mesh for the optics, 127 bands, k·p interpolation between the k-points): 2.1 min on 4 vCPUs (Intel Xeon)."]}}